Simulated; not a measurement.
{"formula": "Na2FeF6", "space_group": "I4/mmm", "property": "effective masses", "method": {"name": "r²SCAN+U without spin–orbit coupling or phonons, as the bare bands' conductivity masses, averaged over each edge's carriers at 300 K", "program": "The DFT code and BoltzTraP2 26.3.1"}, "notes": ["A carrier's mass is the harmonic mean over directions.", "The distance to the next band is the least at one k-point, among the states within 0.1 eV of the edge.", "A density-of-states mass is that of one band with both spins which would hold as many carriers.", "The moments are held in their order, which a real crystal may have lost at 300 K. Another order, even of nearly the same energy, can halve or double a heavy mass.", "Values are capped at 50 mₑ. A heavier mass is only rough, and the interpolation's noise can make it far too light.", "These masses can depend strongly on the U, and with the same U two codes differed by a quarter in one of our tests. Real carriers in such a crystal may hop as small polarons, which are left out.", "Coordinates of k are in the reciprocal axes of the conventional cell.", "The remaining notes are on the crystal's structure and ground state.", "In our tests on five chlorides and bromides, the gap in r²SCAN with a U was up to 1.5 eV too narrow. We have tested no fluoride, whose gap may be several eV too narrow.", "r²SCAN+U can choose the wrong magnetic order, or give one to a crystal that really has none."], "caution": "Some of these results are doubtful; see the notes after them.", "values": {"electron_mass_mₑ": 1.4, "electron_masses_by_direction_mₑ": {"in the ab plane": 1.5, "along c": 1.2}, "electron_density_of_states_mass_mₑ": 0.84, "effective_density_of_conduction_states_at_300_K_per_cm3": 1.9e+19, "conduction_bottom_at": "zone-boundary point k = (0, 0, 1)", "distance_to_the_next_conduction_band_of_its_spin_eV": "over 5", "distance_to_the_conduction_bottom_of_the_other_spin_eV": 1.94, "hole_mass_mₑ": 5.0, "hole_masses_by_direction_mₑ": {"in the ab plane": 3.3, "along c": "over 50"}, "hole_density_of_states_mass_mₑ": 6.6, "effective_density_of_valence_states_at_300_K_per_cm3": 4.2e+20, "valence_top_at": "Γ", "distance_to_the_next_valence_band_of_its_spin_eV": 1.62, "distance_to_the_valence_top_of_the_other_spin_eV": 1.43}, "structure": {"cell": {"a": 5.617, "c": 7.061}, "sites": [["Na", "4d", 0, 0.5, 0.25], ["Fe", "2a", 0, 0, 0], ["F", "4e", 0, 0, 0.2477], ["F", "8h", 0.2355, 0.2355, 0]], "relaxed_in": "r²SCAN+U (U = 2.5 eV on Fe)", "starting_structure": "a calculated one from the Open Quantum Materials Database"}, "ground_state": {"method": "r²SCAN+U", "program": "dft", "energy_above_hull_meV_per_atom": 81, "magnetic_order": "ferromagnetic", "kind_of_order_is_decided_in_this_method": false}, "notes_on_the_results": {"notes": ["Electrons, whose edge lies at the zone-boundary point k = (0, 0, 1): 1.49 mₑ in the ab plane and 1.23 along c, with a harmonic mean of 1.40. Their density-of-states mass, that of one band with both spins which would hold as many carriers as all their valleys do, is 0.84 mₑ. At the edge's own wavevector, the next band of its spin lies 9.65 eV higher. Among the states within 0.1 eV of the edge, that vertical distance falls to about 8.50 eV. The other spin's edge lies about 1.94 eV higher.", "The valence band comes within 0.02 eV of its top at the zone-boundary point k = (0, 0, 1) too.", "Holes, whose edge lies at Γ: 3.32 mₑ in the ab plane and 1100 along c, with a harmonic mean of 4.97. Their band comes within 0.02 eV of that edge at the zone-boundary point k = (0, 0, 1), where the gap counts as direct. Their density-of-states mass, that of one band with both spins which would hold as many carriers as all their valleys do, is 6.56 mₑ. At the edge's own wavevector, the next band of its spin lies 1.66 eV lower. Among the states within 0.1 eV of the edge, that vertical distance falls to about 1.62 eV. The other spin's edge lies about 1.43 eV lower.", "The gap of these bands, 0.29 eV, is well under HSE06's, 1.79, but HSE06 can overstate the gaps of such compounds, so either may be the nearer.", "The real crystal may be a metal, without these band edges.", "The remaining notes are on the crystal's structure and ground state.", "Another structure of this formula, one built by analogy with a form of Li₂FeF₆, in space group C2, lies 79 meV per atom below the crystal.", "The magnetic order is undecided, since the lowest states are too close to rank with confidence.", "The gap depends on the order: in r²SCAN+U and on the same k-points, another state, with opposed spins and no net moment, has a gap that is 0.46 eV wider."], "on_the_method": {"known_error": "We have no test on magnets or on bands as narrow as its holes', whose masses depend strongly on the functional and the U, and whose real carriers often hop as small polarons."}}, "run_times": {"this_property": ["r²SCAN+U single point with band energies, 4 runs (9 atoms, 8×8×8 k-mesh, spin-polarised): from 8 s (bands at 59 k-points) to 15 s (bands at 320 k-points) on 16 vCPUs (AMD EPYC), summing to 44 s.", "r²SCAN+U single point with band energies, 2 runs (9 atoms, 8×8×8 k-mesh, spin-polarised): 13 s (bands at 23 k-points) and 13 s (bands at 1 k-point) on 4 vCPUs (AMD EPYC).", "BoltzTraP2, band interpolation and Boltzmann transport (9 atoms, 2 bands, 260 irreducible k-points): 5 s on 4 vCPUs (AMD EPYC).", "Together these used 14 vCPU-minutes."]}}